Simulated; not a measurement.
{"material": "amorphous SiO₂/largely crystalline HfO₂ with an oxide layer of 75% Th and 25% Ge", "family": "dipole layers between amorphous silica and largely crystalline hafnia", "design": {"dopant": "Ge", "codopant": "Th", "share": 75}, "added_cations_1e14_per_cm2": {"Ge": 1.81, "Th": 5.44}, "method": "Learned potentials made this structure. NEP89 quenched the two films, and PET-MAD relaxed them, and then, with every mass set to 25 u, melted the middle of the stack at 5000 K, held it at 3200 K for 4.5 ps, cooled it to 1400 K in 9 ps and then to 100 K, and relaxed it. r²SCAN at 500 eV (PAW, Γ point, dipole correction) then relaxed it for up to 12 steps, towards 0.12 eV/Å. Atoms tagged 0 stayed where the potentials put them, and those tagged 2 moved as one body. The undoped stacks' and crystalline oxides' values were calculated beforehand in the DFT code, with the same PAW files. A threshold shift is the vacuum step of a blank, which is the same stack with a layer of HfO₂, less this stack's.", "check_against_measurements": "This method missed its check: for six elements, differences between mean shifts were 0.32 V off, where 0.25 was allowed and predicting no change gives 0.44. That supports a large change's direction, and not its size. The other quantities are unchecked. No measured shift was compared for Ge. No measured shift was compared for Th.", "limits": "There is no silicon channel, gate metal or fixed charge, and the layer was put at the interface by hand. The potentials have no explicit long-range electrostatics. PET-MAD's energies favour large dipoles more than r²SCAN's do, so it probably exaggerates differences between layers. The slab's free faces can set its gap. The melt's height is fixed by an assumed volume for each oxide, which the added thickness mostly repeats.", "note": "This is one small glass. Its step scatters from glass to glass by 0.6 to 1.2 V, depending on the layer, so only the mean of many is a prediction. A state's shares are as the DFT code divides it among the atoms, and another division would give other shares.", "zero_of_the_shifts": "The blank only adds HfO₂ to HfO₂, which should shift nothing, yet its vacuum step lies 0.26 ± 0.05 V from that of the stack with no layer, for an unknown cause. So the zero of these shifts is unsure by about that much, and those from the blank were mostly more negative than the measured ones.", "threshold_shift_of_all_cells_V": {"mean": -0.305, "standard_error": 0.062, "cells": 126, "mean_from_the_stack_with_no_layer": -0.036}, "r2SCAN": {"vacuum_step_hafnia_less_silica_eV": -1.251, "slab_gap_eV": 4.481, "highest_filled_state_shares": {"O": 0.94, "Si": 0.03, "Hf": 0.0, "Th": 0.03, "Ge": 0.0}, "lowest_empty_state_shares": {"O": 0.55, "Si": 0.02, "Hf": 0.11, "Th": 0.24, "Ge": 0.09}, "threshold_shift_V": -0.445, "largest_force_left_eV_per_angstrom": 0.14, "dopants": {"Ge": {"effective_coordination_number": 3.95, "oxygen_bond_angstrom": 1.768, "share_of_its_oxygens_on_Si": 0.14, "share_of_its_oxygens_on_Hf": 0.43}, "Th": {"effective_coordination_number": 5.2, "oxygen_bond_angstrom": 2.319, "share_of_its_oxygens_on_Si": 0.32, "share_of_its_oxygens_on_Hf": 0.5}}, "Si_O_Si_bridges": 44, "oxygens_on_one_Si": 8, "O_O_bonds": 0}, "structure_from_the_learned_potentials": {"cell_angstrom": [10.5, 10.5, 30.0], "elements": "O O O O O Si Si O O O O O O O Si O O Si O O O Si Si Si Si O O Si O O O Si O Si O O O O O O O Si O O O Si O Si O O Si Si O O Si O Si O O Si Si O O O Si O Si O O Si O Si O O O O Hf Hf O Hf Hf O O O O O O O O Hf O O Hf Hf O Hf O Hf Hf O O O Hf O Hf Hf O Hf O Hf O O O O Hf O Hf Hf O Hf O Hf O Hf O O O O O O O O O O O O O O O Hf Hf Hf O O O Th O O O O Ge O O Th Th Th Th O Ge O Th O O O O O O O", "tags": "000100001100000111100001011101001111100100100110101111101101001110011110211212212211111222212122211111211222112122121222111211122212112221212112111111111111111111111111", "positions_angstrom": [[8.595, 2.858, 5.42], [7.49, 2.323, 7.73], [4.572, 2.184, 8.014], [4.11, 6.539, 12.956], [8.938, 7.068, 8.671], [7.246, 3.088, 6.321], [4.482, 1.883, 6.425], [7.182, 4.684, 6.603], [7.941, 2.978, 11.71], [4.01, 0.269, 9.97], [0.291, 10.341, 8.084], [3.583, 8.041, 5.968], [9.866, 8.601, 6.378], [5.073, 6.066, 6.532], [10.054, 2.414, 6.022], [9.93, 4.742, 11.776], [2.016, 4.59, 12.03], [4.457, 1.783, 9.632], [3.295, 2.647, 10.407], [5.875, 2.416, 5.741], [7.478, 7.368, 6.57], [3.532, 6.531, 6.572], [8.811, 2.454, 8.652], [4.191, 8.02, 12.264], [6.568, 6.095, 7.107], [8.822, 3.838, 9.48], [1.755, 9.228, 10.411], [3.385, 4.039, 11.251], [2.935, 6.519, 8.092], [3.543, 5.118, 10.059], [10.207, 0.818, 5.684], [3.209, 9.513, 6.556], [4.607, 3.926, 12.234], [0.399, 9.705, 14.341], [0.357, 9.648, 12.702], [9.627, 10.301, 15.14], [9.047, 1.176, 9.571], [2.65, 5.409, 5.758], [6.499, 6.269, 8.728], [5.883, 1.979, 10.413], [4.184, 0.282, 6.18], [2.167, 3.931, 6.299], [0.971, 5.618, 9.799], [8.343, 9.506, 8.197], [10.048, 2.59, 7.632], [7.644, 6.838, 9.711], [6.143, 2.035, 13.169], [9.527, 10.202, 9.094], [7.768, 5.717, 10.93], [0.786, 3.398, 5.596], [5.444, 3.511, 13.566], [1.336, 8.676, 11.876], [9.498, 9.399, 10.51], [4.095, 8.228, 10.619], [0.792, 5.499, 11.399], [2.064, 4.099, 7.934], [3.271, 9.355, 9.761], [1.801, 10.456, 14.71], [1.741, 9.798, 5.96], [8.578, 4.275, 11.005], [8.673, 8.107, 7.402], [3.147, 9.31, 8.158], [0.899, 7.04, 11.992], [6.517, 4.683, 13.827], [8.107, 9.225, 11.428], [3.262, 2.797, 5.895], [2.335, 5.307, 9.004], [7.214, 8.214, 10.445], [7.462, 0.226, 11.663], [6.855, 1.736, 11.715], [1.276, 9.548, 17.221], [0.245, 10.005, 6.494], [4.004, 2.802, 24.513], [5.124, 2.833, 20.912], [5.524, 6.549, 17.115], [1.562, 2.801, 24.574], [8.975, 8.017, 20.418], [2.712, 4.551, 24.148], [9.212, 8.05, 22.56], [1.058, 10.011, 19.178], [0.123, 6.3, 23.05], [9.253, 9.806, 24.51], [4.914, 4.359, 18.793], [2.526, 6.335, 20.739], [7.815, 6.332, 20.649], [7.738, 1.345, 18.639], [2.601, 9.619, 20.398], [9.252, 2.805, 24.512], [6.811, 2.803, 24.567], [2.711, 1.051, 24.147], [6.492, 1.053, 22.749], [7.819, 2.816, 20.697], [7.958, 4.552, 24.141], [3.696, 4.545, 20.472], [1.562, 9.799, 24.573], [0.125, 2.802, 23.044], [9.214, 1.059, 22.556], [1.17, 2.797, 19.266], [3.755, 1.036, 20.473], [5.126, 6.179, 20.8], [0.302, 6.306, 17.136], [4.385, 3.271, 14.757], [2.711, 8.05, 24.15], [2.359, 1.136, 18.924], [1.087, 6.212, 19.14], [5.373, 6.303, 23.04], [6.487, 4.553, 22.75], [7.958, 8.052, 24.142], [3.368, 8.217, 15.869], [8.969, 1.105, 20.436], [3.964, 1.053, 22.562], [2.718, 8.62, 12.773], [6.811, 6.303, 24.565], [4.004, 9.805, 24.519], [0.181, 4.348, 16.507], [3.963, 8.057, 22.563], [3.757, 7.953, 20.475], [7.961, 1.053, 24.139], [1.24, 1.052, 22.758], [0.127, 9.8, 23.043], [7.899, 9.8, 20.401], [8.914, 4.567, 20.417], [2.59, 2.801, 20.756], [5.374, 2.802, 23.041], [10.352, 2.812, 20.894], [10.338, 6.251, 20.808], [10.483, 8.15, 19.012], [1.238, 4.553, 22.762], [1.564, 6.3, 24.58], [4.007, 6.303, 24.516], [0.535, 8.125, 14.828], [6.812, 9.804, 24.568], [5.068, 9.878, 20.913], [7.579, 9.868, 16.788], [9.209, 4.559, 22.557], [3.96, 4.557, 22.56], [9.253, 6.302, 24.521], [7.837, 7.769, 18.594], [1.24, 8.047, 22.761], [6.378, 2.875, 19.191], [5.373, 9.804, 23.044], [6.361, 6.25, 19.044], [10.28, 4.431, 18.838], [6.489, 8.054, 22.751], [6.155, 2.58, 16.961], [9.398, 8.224, 16.655], [1.499, 2.983, 17.084], [0.789, 4.881, 14.718], [5.175, 8.029, 19.082], [10.316, 1.118, 18.91], [2.635, 9.88, 16.141], [8.069, 7.095, 15.412], [3.836, 0.552, 16.512], [6.37, 9.84, 18.738], [3.879, 2.839, 16.812], [6.839, 6.913, 13.677], [2.176, 6.457, 14.381], [8.313, 8.36, 12.755], [3.833, 6.924, 17.096], [9.124, 3.218, 16.158], [7.966, 1.469, 16.215], [10.358, 9.89, 20.912], [2.29, 4.548, 18.96], [5.52, 8.619, 12.907], [5.016, 1.27, 18.918], [3.119, 5.554, 16.227], [2.798, 7.352, 18.477], [7.525, 4.572, 18.842]]}, "structure_after_r2SCAN": {"cell_angstrom": [10.5, 10.5, 30.0], "elements": "O O O O O Si Si O O O O O O O Si O O Si O O O Si Si Si Si O O Si O O O Si O Si O O O O O O O Si O O O Si O Si O O Si Si O O Si O Si O O Si Si O O O Si O Si O O Si O Si O O O O Hf Hf O Hf Hf O O O O O O O O Hf O O Hf Hf O Hf O Hf Hf O O O Hf O Hf Hf O Hf O Hf O O O O Hf O Hf Hf O Hf O Hf O Hf O O O O O O O O O O O O O O O Hf Hf Hf O O O Th O O O O Ge O O Th Th Th Th O Ge O Th O O O O O O O", "tags": "000100001100000111100001011101001111100100100110101111101101001110011110211212212211111222212122211111211222112122121222111211122212112221212112111111111111111111111111", "positions_angstrom": [[8.595, 2.858, 5.42], [7.49, 2.323, 7.73], [4.572, 2.184, 8.014], [4.243, 6.56, 12.902], [8.938, 7.068, 8.671], [7.246, 3.088, 6.321], [4.482, 1.883, 6.425], [7.182, 4.684, 6.603], [8.057, 2.967, 11.668], [4.093, 0.254, 9.955], [0.291, 10.341, 8.084], [3.583, 8.041, 5.968], [9.866, 8.601, 6.378], [5.073, 6.066, 6.532], [10.054, 2.414, 6.022], [10.029, 4.71, 11.786], [2.149, 4.606, 12.018], [4.522, 1.772, 9.632], [3.387, 2.626, 10.446], [5.875, 2.416, 5.741], [7.478, 7.368, 6.57], [3.532, 6.531, 6.572], [8.811, 2.454, 8.652], [4.361, 8.034, 12.217], [6.568, 6.095, 7.107], [8.882, 3.844, 9.458], [1.861, 9.127, 10.335], [3.501, 4.056, 11.218], [2.935, 6.519, 8.092], [3.592, 5.093, 9.991], [10.207, 0.818, 5.684], [3.209, 9.513, 6.556], [4.816, 4.009, 12.093], [0.743, 9.981, 14.159], [0.572, 9.787, 12.55], [9.994, 10.631, 14.94], [9.033, 1.172, 9.568], [2.65, 5.409, 5.758], [6.499, 6.269, 8.728], [5.968, 1.966, 10.394], [4.184, 0.282, 6.18], [2.167, 3.931, 6.299], [1.009, 5.629, 9.84], [8.343, 9.506, 8.197], [10.048, 2.59, 7.632], [7.658, 6.83, 9.717], [6.3, 2.133, 13.17], [9.527, 10.202, 9.094], [7.863, 5.708, 10.894], [0.786, 3.398, 5.596], [5.59, 3.64, 13.47], [1.468, 8.664, 11.82], [9.512, 9.397, 10.513], [4.265, 8.235, 10.576], [0.884, 5.496, 11.448], [2.064, 4.099, 7.934], [3.378, 9.33, 9.739], [2.18, 10.701, 14.45], [1.741, 9.798, 5.96], [8.673, 4.293, 10.986], [8.673, 8.107, 7.402], [3.147, 9.31, 8.158], [0.975, 7.056, 12.015], [6.651, 4.804, 13.798], [8.135, 9.198, 11.461], [3.262, 2.797, 5.895], [2.335, 5.307, 9.004], [7.247, 8.206, 10.465], [7.519, 0.226, 11.714], [6.948, 1.748, 11.688], [1.724, 9.839, 16.987], [0.245, 10.005, 6.494], [4.442, 3.108, 24.26], [5.572, 3.151, 20.637], [6.02, 6.977, 16.653], [2.0, 3.107, 24.32], [9.426, 8.33, 20.18], [3.149, 4.857, 23.894], [9.65, 8.356, 22.306], [1.498, 10.315, 18.926], [0.561, 6.606, 22.796], [9.69, 10.112, 24.256], [5.404, 4.779, 18.57], [2.962, 6.645, 20.486], [8.226, 6.635, 20.404], [8.122, 1.593, 18.38], [3.049, 9.92, 20.118], [9.69, 3.111, 24.258], [7.248, 3.109, 24.313], [3.148, 1.356, 23.893], [6.929, 1.359, 22.495], [8.249, 3.121, 20.41], [8.395, 4.858, 23.887], [4.146, 4.854, 20.225], [2.0, 10.105, 24.319], [0.563, 3.108, 22.79], [9.652, 1.365, 22.302], [1.578, 3.096, 19.065], [4.188, 1.347, 20.226], [5.571, 6.516, 20.577], [0.794, 6.554, 16.862], [4.478, 3.389, 14.602], [3.149, 8.355, 23.896], [2.799, 1.465, 18.664], [1.542, 6.496, 18.867], [5.811, 6.609, 22.786], [6.925, 4.859, 22.496], [8.396, 8.358, 23.888], [3.747, 8.444, 15.592], [9.371, 1.396, 20.174], [4.402, 1.359, 22.308], [2.866, 8.627, 12.689], [7.249, 6.609, 24.311], [4.442, 10.111, 24.265], [0.402, 4.537, 16.353], [4.4, 8.363, 22.309], [4.199, 8.243, 20.215], [8.398, 1.359, 23.885], [1.677, 1.358, 22.504], [0.564, 10.106, 22.789], [8.33, 10.097, 20.158], [9.345, 4.871, 20.181], [3.027, 3.1, 20.53], [5.811, 3.108, 22.787], [10.767, 3.132, 20.662], [10.771, 6.556, 20.548], [10.919, 8.44, 18.744], [1.675, 4.859, 22.508], [2.002, 6.606, 24.326], [4.445, 6.609, 24.262], [0.865, 8.423, 14.704], [7.25, 10.109, 24.314], [5.51, 10.172, 20.631], [7.868, 10.108, 16.483], [9.647, 4.865, 22.303], [4.398, 4.863, 22.306], [9.69, 6.608, 24.267], [8.265, 8.096, 18.375], [1.677, 8.353, 22.507], [6.837, 3.191, 18.88], [5.811, 10.11, 22.79], [6.82, 6.552, 18.823], [10.702, 4.737, 18.608], [6.927, 8.36, 22.497], [6.494, 2.869, 16.707], [9.801, 8.468, 16.477], [1.804, 3.257, 16.89], [0.988, 4.994, 14.557], [5.589, 8.283, 18.77], [10.756, 1.41, 18.708], [3.047, 10.098, 15.853], [8.596, 7.081, 15.413], [4.277, 0.715, 16.278], [6.784, 10.147, 18.485], [4.189, 2.99, 16.699], [6.902, 7.062, 14.062], [2.37, 6.594, 14.338], [8.349, 8.379, 12.818], [4.291, 7.193, 16.826], [9.372, 3.372, 16.035], [8.176, 1.682, 15.736], [10.798, 10.158, 20.66], [2.738, 4.817, 18.725], [5.63, 8.665, 12.942], [5.412, 1.599, 18.66], [3.599, 5.77, 16.052], [3.257, 7.611, 18.209], [7.992, 4.894, 18.572]]}, "run_times": ["melt and quench of 2 cells with the learned potential PET-MAD, 64 runs (168 atoms): 3,576 to 6,918 s each on 4 vCPUs (AMD EPYC, Intel Xeon).", "r²SCAN relaxation, 127 runs (168 atoms): 183 to 1,219 s each on 16 vCPUs (AMD EPYC, Intel Xeon).", "HSE06 single point, 4 runs (168 atoms): 518 to 1,259 s each on 16 vCPUs (AMD EPYC, Intel Xeon)."]}